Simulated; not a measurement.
{"formula": "LiCa3OsO6", "space_group": "R-3c", "property": "sound speeds, the Debye temperature, and rough estimates of the thermal conductivity", "method": {"name": "Christoffel's equation for sound, starting from the crystal as relaxed in optB88-vdW", "program": "VASP 6.6.1", "run_in": "optB88-vdW", "by_quantity": ["Debye temperature, longitudinal speed of sound, transverse speed of sound: optB88-vdW, from the elastic constants"], "in_general": "The elastic constants, from strained cells in the ground state's own method, give the speeds and the Debye temperature. Cahill's model gives the conductivity of a glass, and Slack's formula a rough one for the crystal, with no scattering calculated and the anharmonicity guessed from Poisson's ratio. In our test on 51 measured crystals, with r²SCAN's elastic constants, Slack's was typically off by a factor of 2.6, either way. The ground state's own program gives the stresses. Our own scripts fit the elastic constants to them, and apply the published formulas."}, "structure": {"cell": {"a": 9.268, "c": 10.762}, "sites": [["Li", "6a", 0, 0, 0.25], ["Ca", "18e", 0.355, 0, 0.25], ["Os", "6b", 0, 0, 0], ["O", "36f", 0.0281, 0.1852, 0.3927]], "relaxed_in": "optB88-vdW", "starting_structure": "a measured one from the Crystallography Open Database"}, "values": {"longitudinal_sound_speed_of_a_polycrystal_in_km/s": 6.01, "shear_sound_speed_of_a_polycrystal_in_km/s": 3.36, "Debye_mean_of_the_sound_speeds_in_km/s": 3.73, "highest_sound_speed_in_any_direction_in_km/s": 6.38, "lowest_sound_speed_in_any_direction_in_km/s": 3.04, "acoustic_impedance_of_a_polycrystal_in_MRayl": 30.9, "Debye_temperature_from_the_elastic_constants_in_K": 483, "least_lattice_thermal_conductivity_at_300_K_by_Cahill's_model_in_W/(m_K)": 1.14, "lattice_thermal_conductivity_at_300_K_by_Slack's_formula_in_W/(m_K)": 5.0}, "notes_on_the_results": {"notes": ["Sound, from the elastic constants by VASP's optB88-vdW: in a polycrystal 6.01 km/s lengthwise and 3.36 in shear, from a bulk modulus of 108 GPa, a shear modulus of 58.1 GPa and a density of 5.15 g/cm³. Its acoustic impedance is 30.9 MRayl.", "The three waves' speeds in km/s are 5.95, 3.47 and 3.04 along a; 6.38, 3.46 and 3.46 along c. Over all directions they range from 3.04 to 6.38.", "Debye temperature: 483 K, from a mean speed of 3.73 km/s, which is over the single crystal's directions and weights the slowest waves most.", "Cahill's model gives 1.14 W/(m K) at 300 K for the conductivity that its lattice would have as a glass, which is roughly the least that it could have.", "Slack's formula gives 5 W/(m K) at 300 K, for 22 atoms in the primitive cell and a Grüneisen parameter of 1.61, which is only guessed from Poisson's ratio, 0.27. No scattering of phonons was calculated."]}, "run_times": {"this_calculation": ["The learned potential PET-OMat, finite-difference Hessian to precondition DFT's relaxation, 5 runs (22 atoms): 10 to 13 s each on 4 vCPUs, summing to 56 s.", "VASP, optB88-vdW relaxation in a fixed cell for the elastic constants, 5 runs (22 atoms, 196 k-points, spin-polarised): from 4.0 min (2 steps) to 22 min (3 steps) on 32 vCPUs, summing to 72 min.", "Together these used 39 vCPU-hours."]}}